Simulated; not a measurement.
{"formula": "LaRh3P", "space_group": "I4mm", "property": "optical response and colour of a metal", "method": {"name": "r²SCAN", "program": "dft", "known_error": "In our tests on 21 metals, its reflectance near 633 nm missed the measured one by 4 percentage points in the median, but by 19 to 28 in copper, TiN and AuAl₂, and in an earlier test by 38 in VN."}, "notes": ["The spectrum is that of independent particles, without local fields or spin–orbit coupling. The free electrons' damping isn't calculated, but taken as 0.1 eV. The transitions between bands are smeared by 0.1 eV, and their lifetimes, which would smooth peaks and dips, are left out.", "A reflectance is a flat surface's at normal incidence, and the colour is that of its mirror reflection in daylight. They and ε are means over polarisations. The film is free-standing and has that mean ε, and the sunlight is AM1.5G. The sphere is far smaller than the wavelength, and a value for a range is a mean over photon energy. The dip is the lowest clear local minimum from 390 to 750 nm, and its place is only rough.", "r²SCAN misplaces the f levels of La, so the transitions from or to them are unreliable.", "The lowest plasmon is taken as the first energy at which ε₁ rises through zero with an ε₂ under 2, or under 5 if that zero is sharp. The strongest peak of energy loss can lie far higher. Over 8 eV ε₁ often grazes zero, so the plasmon can be many eV wide, and another zero could have counted. Its energy hasn't been tested against measurement."], "values": {"unscreened_plasma_energy_of_free_electrons_eV": 3.31, "least_unscreened_plasma_energy_over_polarisations_eV": 3.09, "polarisation_of_plasmon_and_onset": "along c", "lowest_plasmon_eV": 9.19, "interband_onset_eV": null, "reflectance_percent": {"450 nm": 55, "550 nm": 53, "633 nm": 55, "650 nm": 56}, "permittivity_at_633_nm": {"ε1": 1.4, "ε2": 22}, "dip_in_reflectance": {"wavelength_nm": 570, "reflectance_percent": 53}, "interband_ε2": {"0.5 eV": 30, "0.75 eV": 40, "1 eV": 38, "1.25 eV": 30, "1.5 eV": 38, "2 eV": 21, "3 eV": 16, "5 eV": 6.6}, "colour_CIELAB": {"L*": 78, "a*": -1, "b*": -1, "C*": 1}, "sunlight_absorbed_by_an_opaque_piece_percent": 42, "daylight_through_a_10_nm_film_percent": 19, "width_of_hyperbolic_range_eV": 0.0, "absorption_of_a_small_sphere_in_water_um2_per_um3": {"400 to 700 nm": 13, "700 to 1350 nm": 3.9}, "mean_interband_ε2_from_800_to_2500_nm": 35}, "structure": {"cell": {"a": 4.081, "c": 10.392}, "sites": [["La", "2a", 0, 0, 0], ["Rh", "2a", 0, 0, 0.4297], ["Rh", "4b", 0, 0.5, 0.2485], ["P", "2a", 0, 0, 0.6452]], "relaxed_in": "r²SCAN", "starting_structure": "a calculated one from the Alexandria database"}, "ground_state": {"method": "r²SCAN", "program": "dft", "energy_above_hull_meV_per_atom": 0, "magnetic_order": "none"}, "notes_on_the_results": {"notes": ["The free electrons' plasma energy is 3.31 eV (3.1 across c and 3.7 along c). The plasmon is given for light polarised along c, where the crystal conducts best. That polarisation's ε₁ first rises through zero at 0.61 eV, but with an ε₂ of 38 that is too damped to count as a plasmon. The lowest zero that is sharp, or has little loss, is the plasmon at 9.19 eV.", "Up to 8 eV, the mean ε₂ of the transitions between bands has local peaks of 44 at 0.8 eV and 38 at 1.5 eV. For light polarised along c, the ε₂ of the transitions between bands is already over 1 at 0.3 eV, the lowest energy that is looked at, so no onset is given. A clear window, in which it stays under 1 just above the plasmon, is looked for only where the plasmon lies under 5 eV.", "At 633 nm, by axis, ε is 3.6 + 22i across c and −3.2 + 22i along c. Depending on the polarisation, it reflects 53% across c and 58% along c, a contrast of 5 points.", "The absorption of a small sphere of it in water has no strong, clear peak between 0.5 and 5 eV, but rises to 71 μm² per μm³ by 5 eV. The sphere's plasmon needs ε₁ near −3.5 and a small ε₂.", "From 5.94 eV to 6.73 eV, ε₁ is negative for one polarisation and positive for another, and that is the widest of several such stretches. But to count as hyperbolic it has to be larger in size than ε₂ in both, and no such range is 0.05 eV wide. Within that stretch it comes nearest at 6.34 eV, where ε is −0.85 + 5.4i across c and 1.0 + 6.4i along c."]}, "run_times": {"this_property": ["r²SCAN single point with independent-particle optics (5 atoms, 864 k-points, 54 empty bands): 5.3 min on 4 vCPUs (AMD EPYC)."]}}